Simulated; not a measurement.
{"formula": "Ba3CaGe2", "space_group": "Ibam", "property": "electric field gradients and quadrupole couplings", "method": {"name": "r²SCAN", "program": "dft", "known_error": "In our tests on 74 crystals, 83 quadrupole couplings of various elements lay typically 10% from the measured ones, and within 25% four times in five, though small ones can be far off."}, "notes": ["The gradients are for atoms at rest. Vzz is the tensor's principal value of largest size. A coupling is the size of eQVzz/h, for the isotope's tabulated quadrupole moment Q (Stone, IAEA, INDC(NDS)-0833, 2021). A site's number counts its element's sites in the structure's order."], "caution": "The crystal's structure or ground state is in some doubt; see the notes after the results.", "values": {"sites": {"Ba1": {"Vzz_1e21_V_per_m2": 11.7, "asymmetry": 0.49, "Vzz_axis": "along c (towards a neighbouring Ba)", "isotope": "137Ba", "quadrupole_coupling_size_MHz": 66.6, "highest_NQR_line_MHz": 34.6}, "Ba2": {"Vzz_1e21_V_per_m2": 8.33, "asymmetry": 0.46, "Vzz_axis": "at 53° to its shortest bond (to Ge)", "isotope": "137Ba", "quadrupole_coupling_size_MHz": 47.5, "highest_NQR_line_MHz": 24.6}, "Ca": {"Vzz_1e21_V_per_m2": -0.69, "asymmetry": 0.08, "isotope": "43Ca", "quadrupole_coupling_size_MHz": 0.681, "highest_NQR_line_MHz": 0.146}, "Ge": {"Vzz_1e21_V_per_m2": 2.08, "asymmetry": 0.47, "isotope": "73Ge", "quadrupole_coupling_size_MHz": 9.85, "highest_NQR_line_MHz": 1.61}}}, "structure": {"cell": {"a": 7.748, "b": 16.053, "c": 7.319}, "sites": [["Ba", "4a", 0, 0, 0.25], ["Ba", "8j", 0.2017, 0.3126, 0], ["Ca", "4b", 0.5, 0, 0.25], ["Ge", "8j", 0.2223, 0.6128, 0]], "relaxed_in": "r²SCAN", "starting_structure": "a calculated one from the Alexandria database"}, "ground_state": {"method": "r²SCAN", "program": "dft", "energy_above_hull_meV_per_atom": 43, "magnetic_order": "none"}, "notes_on_the_results": {"notes": ["The remaining notes are on the crystal's structure and ground state.", "In r²SCAN, a gap as narrow as this crystal's is often half the real one, or less."]}, "run_times": {"this_property": ["r²SCAN single point with electric field gradients (12 atoms, 96 k-points): 17 s on 4 vCPUs (AMD EPYC)."]}}